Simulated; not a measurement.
{"formula": "LiRuGa2", "space_group": "Fm-3m", "property": "optical response and colour of a metal", "method": {"name": "r²SCAN", "program": "dft", "known_error": "In our tests on 21 metals, its reflectance near 633 nm missed the measured one by 4 percentage points in the median, but by 19 to 28 in copper, TiN and AuAl₂, and in an earlier test by 38 in VN."}, "notes": ["The spectrum is that of independent particles, without local fields or spin–orbit coupling. The free electrons' damping isn't calculated, but taken as 0.1 eV. The transitions between bands are smeared by 0.1 eV, and their lifetimes, which would smooth peaks and dips, are left out.", "A reflectance is a flat surface's at normal incidence, and the colour is that of its mirror reflection in daylight. They and ε are means over polarisations. The film is free-standing and has that mean ε, and the sunlight is AM1.5G. The sphere is far smaller than the wavelength, and a value for a range is a mean over photon energy.", "The lowest plasmon is taken as the first energy at which ε₁ rises through zero with an ε₂ under 2, or under 5 if that zero is sharp. The strongest peak of energy loss can lie far higher.", "The remaining notes are on the crystal's structure and ground state.", "A real form can lie above another if it is made at high pressure or temperature. DFT can also misrank two forms, as r²SCAN puts rutile above anatase, and hcp Co above bcc."], "structure": {"cell": {"a": 6.001}, "sites": [["Li", "4a", 0, 0, 0], ["Ru", "4b", 0.5, 0.5, 0.5], ["Ga", "8c", 0.25, 0.25, 0.25]], "relaxed_in": "r²SCAN", "starting_structure": "a measured one from the Crystallography Open Database"}, "values": {"unscreened_plasma_energy_of_free_electrons_eV": 6.72, "lowest_plasmon_eV": 3.78, "interband_onset_eV": null, "width_of_clear_window_above_plasmon_eV": 0.0, "reflectance_percent": {"450 nm": 58, "550 nm": 60, "633 nm": 62, "650 nm": 62}, "permittivity_at_633_nm": {"ε1": -7.8, "ε2": 18}, "interband_ε2": {"0.5 eV": 38, "0.75 eV": 39, "1 eV": 27, "1.25 eV": 18, "1.5 eV": 16, "2 eV": 17, "3 eV": 8.7, "5 eV": 4.3}, "plasmonic_quality_−ε1/ε2_at_633_nm": 0.43, "colour_CIELAB": {"L*": 82, "a*": 0, "b*": 2, "C*": 2}, "sunlight_absorbed_by_an_opaque_piece_percent": 32, "daylight_through_a_10_nm_film_percent": 26, "absorption_of_a_small_sphere_in_water_um2_per_um3": {"400 to 700 nm": 21, "700 to 1350 nm": 5.2}, "mean_interband_ε2_from_800_to_2500_nm": 28}, "ground_state": {"method": "r²SCAN", "program": "dft", "energy_above_hull_meV_per_atom": 50, "magnetic_order": "none"}, "notes_on_the_results": {"notes": ["With the transitions between bands, the lowest plasmon lies at 3.78 eV, where the mean ε₁ rises through zero and ε₂, with the free electrons' part, is 4.7. With such a loss a zero counts only if its width is under a fifth of its energy, and this one's width is 0.73 eV.", "Up to 8 eV, the mean ε₂ of the transitions between bands has local peaks of 44 at 0.6 eV, 8.2 at 4.5 eV and 17 at 6.5 eV. It is already over 1 at 0.3 eV, the lowest energy that is looked at, so no onset is given. It is over 1 at the plasmon, so no clear window, in which it would stay under 1, opens there.", "Between 0.5 and 5 eV, a small sphere of it in water absorbs with its most prominent peak at 4.86 eV, where its cross-section for each volume is 64 μm² per μm³ and ε is 0.30 + 5.4i. The sphere's plasmon needs ε₁ near −3.5 and a small ε₂.", "The remaining notes are on the crystal's structure and ground state.", "The crystal lies 50 meV per atom above another structure of this formula, one from OQMD in space group P4/mmm."]}, "run_times": {"this_property": ["r²SCAN single point with independent-particle optics (4 atoms, 10×10×10 k-mesh, 23 empty bands): 42 s on 4 vCPUs (AMD EPYC)."]}}